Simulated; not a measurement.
{"formula": "Sc3Pt3Al2", "space_group": "P6_3/mcm", "property": "Bader charges", "method": {"name": "r²SCAN, with Bader's analysis of the density", "program": "our DFT code", "known_error": "In our tests on over 100 crystals, our DFT code's and VASP's mean charges of an element differed by 0.01 e in the median, and by about 0.3 e at most, in perchlorates, where our DFT code's match a calculation with all the electrons."}, "notes": ["A Bader charge is not an oxidation state: in a salt it's usually smaller, and in an alloy it also counts how the atoms share the space.", "Our own script averages the atoms' charges, and gives any maximum of the density on a bond between two like atoms of a non-metal or metalloid to those atoms.", "Electrons between the atoms, as in an electride, count as an atom's unless the density has a maximum there.", "The values leave out spin–orbit coupling."], "structure": {"cell": {"a": 7.852, "c": 5.342}, "sites": [["Sc", "6g", 0.2674, 0, 0.25], ["Pt", "6g", 0.6074, 0, 0.25], ["Al", "4d", "1/3", "2/3", 0]], "relaxed_in": "r²SCAN", "starting_structure": "a calculated one from the Alexandria database"}, "values": {"mean_charges_e": {"Sc": 1.58, "Pt": -2.59, "Al": 1.51}, "mean_basin_volumes_Å3": {"Sc": 11.6, "Pt": 30.3, "Al": 8.4}}, "ground_state": {"method": "r²SCAN", "program": "our DFT code", "energy_above_hull_meV_per_atom": 83, "magnetic_order": "none"}, "run_times": {"this_property": ["Our DFT code, r²SCAN single point with Bader charges (16 atoms, 441 k-points): 79 s on 4 vCPUs (Intel Xeon)."]}}